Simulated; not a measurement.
{"formula": "SrAu2Sn2", "space_group": "P2_1/m", "property": "relaxed structure and formation energy", "method": {"name": "r²SCAN", "program": "our DFT code", "known_error": "On alloys and other crystals with few anions or none in our tests, it missed measured formation enthalpies by 0.05 eV per atom and volumes by 1.5% on average. Its competing phases and elements may have used any of our builds. Put on one zero, their energies agreed within 0.13 meV per atom in nine of ten, but about one magnetic run in fifty ended in another state."}, "notes": ["A learned potential took the relaxation's first steps, and DFT finished it. No distortion of lower symmetry was looked for, except any that an order of spins or orbitals brings, so the crystal may be unstable against one.", "The values with spin–orbit coupling rest on a further run, with no atom moved. All the others leave it out. In our tests on six compounds, our DFT code and VASP differed by 0.01 eV per atom on average in the coupling's effect on the formation energy.", "The hull is built from a list of measured and predicted phases of these elements, in the same method. Most of those were relaxed by a learned potential and then loosely by DFT, which in a few left the potential's cell as it was.", "In our tests the cohesive energies of 22 transition metals missed by 0.4 eV per atom on average, and a compound carries its elements' errors in proportion.", "The states at the Fermi level are averaged over about 0.1 eV.", "A label such as Au1 counts that element's sites, in the structure's order.", "The formation energy is relative to fcc Sr (ferromagnetic in r²SCAN, unlike the real metal; the moments lower that metal by about 8 meV per Sr atom), fcc Au and grey Sn.", "r²SCAN puts grey tin, the reference for Sn, about 0.1 eV per atom too far below white tin, the metal (against the real difference in Mehl et al., arXiv:2010.07168). So a metal's formation energy can be about 0.1 eV too high for each Sn atom, as our fit to measured intermetallics also finds, with a wide scatter. That changes its energy above the hull only where elemental Sn is a competing phase."], "values": {"formation_energy_eV_per_atom": -0.587, "energy_above_hull_meV_per_atom": 0, "cohesive_energy_eV_per_atom": 3.62, "band_gap_eV": 0.0, "states_at_fermi_level_per_eV_per_atom": 0.39, "unenhanced_sommerfeld_coefficient_mJ_per_K2_per_mol_of_atoms": 0.92, "density_g_per_cm3": 9.48, "volume_Å3_per_atom": 25.19, "magnetic_order": "none", "formation_energy_with_spin_orbit_eV_per_atom": -0.598, "band_gap_with_spin_orbit_eV": 0.0, "states_at_fermi_level_with_spin_orbit_per_eV_per_atom": 0.4, "dimensions_of_bonding": 3, "is_polar": false, "nearest_neighbours_Å": {"Au–Sn": 2.69, "Sr–Au": 3.37}, "neighbours": {"Sr": "8 Au at 3.37 to 3.90 Å and 8 Sn at 3.54 to 3.83 Å [1 more Sn at 4.13 Å]", "Au1": "5 Sn (1 at 2.69, 3 at 2.81 and 1 at 2.85 Å) and 4 Sr (2 at 3.62 and 2 at 3.63 Å)", "Au2": "4 Sn (1 at 2.76 and 3 at 2.78 Å), 2 Au at 3.02 Å and 4 Sr (1 at 3.37, 2 at 3.58 and 1 at 3.90 Å) [2 more Au at 3.72 Å]", "Sn1": "5 Au (1 at 2.69, 1 at 2.76 and 3 at 2.78 Å) and 4 Sr (2 at 3.54 and 2 at 3.66 Å) [1 more Sr at 4.13 Å]", "Sn2": "4 Au (3 at 2.81 and 1 at 2.85 Å), 4 Sn (2 at 3.32 and 2 at 3.39 Å) and 4 Sr (2 at 3.71, 1 at 3.74 and 1 at 3.83 Å) [distorted cuboctahedron]"}, "lowest_mixture_of_other_formulas": [{"formula": "Sr4Au7Sn9", "space_group": "P-4m2", "share_of_atoms": 0.571, "formation_energy_eV_per_atom": -0.542, "structure_is_from": "the Materials Project"}, {"formula": "SrAu3Sn2", "space_group": "C2/m", "share_of_atoms": 0.343, "formation_energy_eV_per_atom": -0.511, "structure_is_by_analogy": true}, {"formula": "SrAuSn", "space_group": "Pnma", "share_of_atoms": 0.086, "formation_energy_eV_per_atom": -0.815, "structure_is_from": "the Materials Project"}], "energy_above_that_mixture_meV_per_atom": -33}, "structure": {"cell": {"a": 4.792, "b": 4.684, "c": 11.229, "beta": 92.07}, "sites": [["Sr", "2e", 0.237, 0.25, 0.2414], ["Au", "2e", 0.2514, 0.25, 0.6361], ["Au", "2e", 0.8014, 0.25, 0.9994], ["Sn", "2e", 0.2922, 0.25, 0.8755], ["Sn", "2e", 0.7451, 0.25, 0.5025]], "relaxed_in": "r²SCAN", "before_relaxation": {"source": "a guess, made by putting other elements into another crystal's structure, and relaxing or resizing it with learned potentials", "space_group": "P2_1/m", "cell": {"a": 4.842, "b": 4.699, "c": 11.106, "beta": 91.94}, "sites": [["Sr", "2e", 0.2325, 0.25, 0.2435], ["Au", "2e", 0.2566, 0.25, 0.6347], ["Au", "2e", 0.8074, 0.25, 0.9982], ["Sn", "2e", 0.3003, 0.25, 0.8777], ["Sn", "2e", 0.7493, 0.25, 0.5028]]}}, "notes_on_the_results": {"notes": ["Another structure of this formula, one from the Materials Project in space group P4/nmm, lies 3 meV per atom above the crystal, which counts as a tie, and has nearly the same volume.", "The relaxed crystal is itself among the listed phases, one built by analogy with a form of SrZn₂Sn₂.", "No lower state came from starting with parallel or opposed spins."]}, "run_times": {"relaxation_and_ground_state": ["The learned potential PET-MAD, first guess at the structure, which DFT may not use (10 atoms): 9 s on 4 vCPUs (Intel Xeon).", "Our DFT code, r²SCAN single point, 2 runs (10 atoms): 14 s (120 k-points, light settings) and 20 s (40 k-points, spin-polarised) on 4 vCPUs (AMD EPYC).", "Our DFT code, r²SCAN single point, 9 runs: from 8 s (10 atoms, 120 k-points, spin-polarised, light settings) to 21 s (20 atoms, 60 k-points, spin-polarised, light settings) on 16 vCPUs (AMD EPYC), summing to 1.9 min.", "Our DFT code, r²SCAN relaxation, 2 runs (10 atoms): 22 s (336 k-points, 5 steps) and 25 s (168 k-points, 6 steps) on 16 vCPUs (AMD EPYC).", "Our DFT code, r²SCAN single point with band energies (10 atoms, 196 k-points, bands at 254 k-points): 18 s on 16 vCPUs (AMD EPYC).", "Our DFT code, r²SCAN single point with density of states (10 atoms, 72 k-points, 576-point k-mesh for the density of states): 17 s on 16 vCPUs (AMD EPYC).", "Our DFT code, r²SCAN+SOC single point with density of states (10 atoms, 72 k-points, 576-point k-mesh for the density of states): 41 s on 16 vCPUs (Intel Xeon).", "Together these used 66 vCPU-minutes."]}}